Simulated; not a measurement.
{"formula": "Na2UZr2S6", "space_group": "C2/m", "property": "magnetic ground state among collinear orders", "method": {"name": "r²SCAN", "program": "dft", "known_error": "On compounds of Ce, Yb and the actinides in our tests, it told rightly whether a magnet has a net moment or is an antiferromagnet in 29 of 41, and gave moments to 30 of 43 that have no magnetic order. Its competing phases and elements may have used any of our builds. Put on one zero, their energies agreed within 0.13 meV per atom in nine of ten, but about one magnetic run in fifty ended in another state."}, "notes": ["The moments are spins alone, and a site's is that within a sphere whose radius is about 0.4 of its atom's shortest bond.", "The values with spin–orbit coupling rest on a further run, with no atom moved and the spins started along c. All the others leave it out. A small change in an actinide's spin doesn't show that the coupling matters little.", "The polarisation is averaged over about 0.1 eV.", "A partly filled 5f shell has several states in r²SCAN, and a calculation can end in one that is up to 0.1 eV per atom above the lowest, with another gap and another ranking of the magnetic orders. In our tests, r²SCAN's volumes for metals with moments on uranium ran from 4% too small to 7% too large.", "The moments on uranium are the spins alone, without the orbital moment, which opposes the spin and is usually as large or larger. The real moments on uranium, and their order, may be quite different, and in many such metals they vanish.", "r²SCAN can give a metal moments that are too large, or that the real one lacks, and can choose the wrong order."], "caution": "Some of these results are doubtful; see the notes after them.", "structure": {"cell": {"a": 6.528, "b": 11.431, "c": 7.112, "beta": 107.7}, "sites": [["Na", "4g", 0, 0.1644, 0], ["U", "2c", 0, 0, 0.5], ["Zr", "4h", 0, 0.334, 0.5], ["S", "4i", 0.2771, 0, 0.2759], ["S", "8j", 0.2464, 0.1761, 0.7223]], "relaxed_in": "r²SCAN", "starting_structure": "a calculated one from the Alexandria database"}, "values": {"magnetic_order": "ferromagnetic", "kind_of_order_is_decided_in_this_method": false, "net_moment_μB_per_formula_unit": 3.51, "magnetisation_T": 0.16, "site_moments_μB": {"U": 2.27, "Zr": 0.22}, "spin_polarisation_at_fermi_level_percent": 9, "with_spin_orbit": {"sizes_of_spin_moments_μB": {"U": 2.13, "Zr": 0.26}, "net_spin_moment_μB_per_formula_unit": 3.57}, "without_it_on_the_same_k_points": {"sizes_of_spin_moments_μB": {"U": 2.28, "Zr": 0.26}, "net_spin_moment_μB_per_formula_unit": 3.69}, "list_of_orders": [{"order": "spins opposed in none of the U–U pairs at 6.53 Å, all at 6.58 Å and none at 7.11 Å", "energy_meV_per_magnetic_atom": -2.5}, {"order": "spins opposed in all of the U–U pairs at 6.53 Å, half at 6.58 Å and all at 7.11 Å", "energy_meV_per_magnetic_atom": -1.4}, {"order": "parallel spins", "energy_meV_per_magnetic_atom": 0}, {"order": "spins opposed in none of the U–U pairs at 6.53 Å, all at 6.58 Å and all at 7.11 Å", "energy_meV_per_magnetic_atom": 0.4}]}, "ground_state": {"method": "r²SCAN", "program": "dft", "energy_above_hull_meV_per_atom": 34}, "notes_on_the_results": {"notes": ["By their coarse meshes of k-points, the list's energies can be several meV off.", "The magnetic order is undecided, since the lowest states are too close to rank with confidence. One of them has opposed spins and no net moment, and the values are for another.", "This is the lowest state found from seven collinear starts. The list's distances and energies, per U, are from rougher runs with fewer k-points, on the structure relaxed from parallel spins. With the two compared states relaxed and with the full k-points, the best other state lies 0.1 meV per U higher. The list leaves out further states, from +2.5 up.", "It isn't a half-metal: the minority spin has a gap of 2.16 eV, but the Fermi level lies 0.25 eV above it. DFT can miss strong correlation in the 5f bands of uranium, so the real states at the Fermi level may be quite different."]}}